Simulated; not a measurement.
{"series": "Non-metal atoms through monolayer 1H-WSe₂ with no defect", "what_changes": "the atom", "about": "These values are gathered from the members' own records, and the series may have further members that aren't given here. A pair of members is compared in the methods that have both. The methods disagree on it if two put it in opposite orders, each by more than any stated margin, and it's otherwise too close to tell if one is within that margin. Signs are counted likewise. A percentage is null where the mean size is within the margin. Agreement between methods doesn't show that they're right.", "quantities": [{"quantity": "the barrier for one neutral atom to pass through, from where it lands on the upper face (0 where it falls into the opening; a low one can hide a deep trap, as it leaves out the energy to get away), in eV", "methods_and_checks": ["Plane-wave PAW DFT in VASP 6.6.1, on a neutral, free-standing sheet. r²SCAN+rVV10 (in TaS₂ and NbS₂, rev-vdW-DF2) relaxed the minima and paths, which the learned potential PET-MAD-S 1.6 proposed, and the other functionals are single points at its structures. Energies are static, with no zero-point terms. This kind missed its only measured barrier: r²SCAN+rVV10 gives 4.2 eV for H through flat graphene, four times the 1.0 eV that one lab infers for it (Sun et al., arXiv:1912.09220), perhaps of another process. H's binding to graphene is within 3% of a value inferred from its lifetime on graphite, and Si's bond in graphene's vacancy within 4% of its imaged length. Six of seven observed sites or moments are right. The exception is H on h-BN, which is seen on B in a thin film, and here rests unbonded. Nothing is checked for the chalcogenides, or for a barrier at a defect. The search can miss a lower path or minimum. Two random cases that were searched again, harder and from another seed, gave the same within 1 meV, which is too few to say how often. The cell's size is still untested for atoms. The other functionals are at the main one's lattice constant, so part of their spread is strain. In graphene and h-BN, RPBE gains about 0.8 eV for each Å by which the sheet's bonds lengthen in all, which can be most of a low barrier, and rev-vdW-DF2 a third of that. "], "members": [{"member": "H", "note": "A trap lies on the path, out of which the atom has to climb about 1.4 eV in r²SCAN+rVV10, more than the barrier from above. In r²SCAN+rVV10 the top lies 0.4 eV over the free atom, so a landed atom leaves the sheet more easily than it passes, unless leaving has as high a barrier, which wasn't calculated.", "r²SCAN+rVV10": 0.81, "HSE06+D3(BJ)": 0.76, "rev-vdW-DF2": 0.76, "RPBE+D3(0)": 0.75}, {"member": "B", "note": "In r²SCAN+rVV10 no hump of the path rises 0.02 eV over its highest minimum, so that minimum is given as its top. A trap lies on the path, out of which the atom has to climb about 1.3 eV in r²SCAN+rVV10, more than the barrier from above. In r²SCAN+rVV10 the top lies 2.0 eV under the free atom, so the barrier and any rate are only those of moving between two bound sites, and not of getting free. 1 of the proposed minima didn't relax in DFT, and could be lower.", "r²SCAN+rVV10": 0.0, "HSE06+D3(BJ)": 0.0, "rev-vdW-DF2": 0.0, "RPBE+D3(0)": 0.0}, {"member": "C", "note": "A trap lies on the path, out of which the atom has to climb about 3.2 eV in r²SCAN+rVV10, more than the barrier from above. In r²SCAN+rVV10 the top lies 1.3 eV under the free atom, so the barrier and any rate are only those of moving between two bound sites, and not of getting free. The top isn't a saddle, but the lowest point nearby at which the states of 0 and 2 μB cross in r²SCAN+rVV10, so this path changes its total spin there, and no rate is given. Only those two were calculated there. Each functional's energy is the mean of the two, with the weights at which r²SCAN+rVV10's forces cancel, and the top's moments, gaps and charge are those of the state of 0 μB. ", "r²SCAN+rVV10": 0.22, "HSE06+D3(BJ)": 0.24, "rev-vdW-DF2": 0.15, "RPBE+D3(0)": 0.19}, {"member": "O", "note": "A trap lies on the path, out of which the atom has to climb about 2.4 eV in r²SCAN+rVV10, more than the barrier from above. The highest hop stays outside the sheet, on one face, so the crossing itself is easier than the barrier. 1 of the proposed minima didn't relax in DFT, and could be lower.", "r²SCAN+rVV10": 1.62, "HSE06+D3(BJ)": 1.76, "rev-vdW-DF2": 1.46, "RPBE+D3(0)": 1.56}, {"member": "F", "note": "In r²SCAN+rVV10 the top lies 1.6 eV over the free atom, so a landed atom leaves the sheet more easily than it passes, unless leaving has as high a barrier, which wasn't calculated.", "r²SCAN+rVV10": 3.08, "HSE06+D3(BJ)": 3.15, "rev-vdW-DF2": 3.02, "RPBE+D3(0)": 3.44}, {"member": "Si", "note": "A trap lies on the path, out of which the atom has to climb about 2.7 eV in r²SCAN+rVV10, more than the barrier from above. In r²SCAN+rVV10 the top lies 0.3 eV over the free atom, so a landed atom leaves the sheet more easily than it passes, unless leaving has as high a barrier, which wasn't calculated. In r²SCAN+rVV10 the cell's moment is 2 μB at the upper landing and 0 at the top, so the barrier assumes that the spin changes freely on the way.", "r²SCAN+rVV10": 1.49, "HSE06+D3(BJ)": 1.18, "rev-vdW-DF2": 1.47, "RPBE+D3(0)": 1.72}, {"member": "P", "note": "A trap lies on the path, out of which the atom has to climb about 4.1 eV in r²SCAN+rVV10, more than the barrier from above. In r²SCAN+rVV10 the top lies 1.7 eV over the free atom, so a landed atom leaves the sheet more easily than it passes, unless leaving has as high a barrier, which wasn't calculated.", "r²SCAN+rVV10": 2.04, "HSE06+D3(BJ)": 2.03, "rev-vdW-DF2": 1.93, "RPBE+D3(0)": 1.91}, {"member": "S", "note": "A trap lies on the path, out of which the atom has to climb about 4.6 eV in r²SCAN+rVV10, more than the barrier from above. In r²SCAN+rVV10 the top lies 2.4 eV over the free atom, so a landed atom leaves the sheet more easily than it passes, unless leaving has as high a barrier, which wasn't calculated. At the top of the path the guest has pulled one of the sheet's atoms from its place.", "r²SCAN+rVV10": 4.03, "HSE06+D3(BJ)": 4.23, "rev-vdW-DF2": 3.78, "RPBE+D3(0)": 3.87}, {"member": "Cl", "note": "In r²SCAN+rVV10 the top lies 5.7 eV over the free atom, so a landed atom leaves the sheet more easily than it passes, unless leaving has as high a barrier, which wasn't calculated.", "r²SCAN+rVV10": 6.69, "HSE06+D3(BJ)": 6.37, "rev-vdW-DF2": 6.47, "RPBE+D3(0)": 7.02}, {"member": "Se", "note": "In r²SCAN+rVV10 the top lies 4.3 eV over the free atom, so a landed atom leaves the sheet more easily than it passes, unless leaving has as high a barrier, which wasn't calculated. The top isn't a saddle, but the lowest point nearby at which the states of 0 and 2 μB cross in r²SCAN+rVV10, so this path changes its total spin there, and no rate is given. Only those two were calculated there. Each functional's energy is the mean of the two, with the weights at which r²SCAN+rVV10's forces cancel, and the top's moments, gaps and charge are those of the state of 2 μB. The guest is one of the sheet's own elements, so it can fill an empty site, or change places with one of the sheet's atoms. Only its own passage was searched, and such an exchange may be far easier, so no rate is given.", "r²SCAN+rVV10": 5.51, "HSE06+D3(BJ)": 5.07, "rev-vdW-DF2": 5.19, "RPBE+D3(0)": 5.75}, {"member": "Br", "note": "In r²SCAN+rVV10 the top lies 7.0 eV over the free atom, so a landed atom leaves the sheet more easily than it passes, unless leaving has as high a barrier, which wasn't calculated.", "r²SCAN+rVV10": 7.82, "HSE06+D3(BJ)": 7.41, "rev-vdW-DF2": 7.53, "RPBE+D3(0)": 8.07}], "agreement": {"margin": 0.1, "all methods": {"on_each_member's_sign": {"agree": 10, "disagree": 0, "too_close_to_tell": 1}, "on_each_pair's_order": {"agree": 54, "disagree": 1}}, "HSE06+D3(BJ) against r²SCAN+rVV10": {"on_each_member's_sign": {"agree": 10, "disagree": 0, "too_close_to_tell": 1}, "on_each_pair's_order": {"agree": 55, "disagree": 0}, "mean_difference": -0.101, "mean_absolute_difference_as_percent_of_the_mean_size": 5.9, "mean_absolute_difference_in_changes_between_members_as_percent_of_their_mean_size": 8.5}, "rev-vdW-DF2 against r²SCAN+rVV10": {"on_each_member's_sign": {"agree": 10, "disagree": 0, "too_close_to_tell": 1}, "on_each_pair's_order": {"agree": 54, "disagree": 0, "too_close_to_tell": 1}, "mean_difference": -0.141, "mean_absolute_difference_as_percent_of_the_mean_size": 4.7, "mean_absolute_difference_in_changes_between_members_as_percent_of_their_mean_size": 4.3}, "RPBE+D3(0) against r²SCAN+rVV10": {"on_each_member's_sign": {"agree": 10, "disagree": 0, "too_close_to_tell": 1}, "on_each_pair's_order": {"agree": 54, "disagree": 1}, "mean_difference": 0.0882, "mean_absolute_difference_as_percent_of_the_mean_size": 5.6, "mean_absolute_difference_in_changes_between_members_as_percent_of_their_mean_size": 7.3}}}, {"quantity": "the atom's binding energy in the deepest minimum that was found at the opening with the sheet's atoms in their places, from the free atom (positive where it binds), in eV", "methods_and_checks": ["Plane-wave PAW DFT in VASP 6.6.1, on a neutral, free-standing sheet. r²SCAN+rVV10 (in TaS₂ and NbS₂, rev-vdW-DF2) relaxed the minima and paths, which the learned potential PET-MAD-S 1.6 proposed, and the other functionals are single points at its structures. Energies are static, with no zero-point terms. This kind missed its only measured barrier: r²SCAN+rVV10 gives 4.2 eV for H through flat graphene, four times the 1.0 eV that one lab infers for it (Sun et al., arXiv:1912.09220), perhaps of another process. H's binding to graphene is within 3% of a value inferred from its lifetime on graphite, and Si's bond in graphene's vacancy within 4% of its imaged length. Six of seven observed sites or moments are right. The exception is H on h-BN, which is seen on B in a thin film, and here rests unbonded. Nothing is checked for the chalcogenides, or for a barrier at a defect. The search can miss a lower path or minimum. Two random cases that were searched again, harder and from another seed, gave the same within 1 meV, which is too few to say how often. The cell's size is still untested for atoms. The other functionals are at the main one's lattice constant, so part of their spread is strain. In graphene and h-BN, RPBE gains about 0.8 eV for each Å by which the sheet's bonds lengthen in all, which can be most of a low barrier, and rev-vdW-DF2 a third of that. "], "members": [{"member": "H", "r²SCAN+rVV10": 0.92, "HSE06+D3(BJ)": 0.91, "rev-vdW-DF2": 1.03, "RPBE+D3(0)": 0.88}, {"member": "B", "note": "1 of the proposed minima didn't relax in DFT, and could be lower.", "r²SCAN+rVV10": 3.22, "HSE06+D3(BJ)": 3.6, "rev-vdW-DF2": 3.28, "RPBE+D3(0)": 3.08}, {"member": "C", "note": "In r²SCAN+rVV10 a minimum with an atom of the sheet out of its place lies 0.5 eV deeper.", "r²SCAN+rVV10": 3.94, "HSE06+D3(BJ)": 4.12, "rev-vdW-DF2": 4.36, "RPBE+D3(0)": 3.87}, {"member": "O", "note": "1 of the proposed minima didn't relax in DFT, and could be lower.", "r²SCAN+rVV10": 3.08, "HSE06+D3(BJ)": 2.68, "rev-vdW-DF2": 3.51, "RPBE+D3(0)": 2.65}, {"member": "F", "r²SCAN+rVV10": 1.52, "HSE06+D3(BJ)": 1.25, "rev-vdW-DF2": 1.94, "RPBE+D3(0)": 1.67}, {"member": "Si", "note": "In r²SCAN+rVV10 a minimum with an atom of the sheet out of its place lies 1.41 eV deeper.", "r²SCAN+rVV10": 1.21, "HSE06+D3(BJ)": 1.38, "rev-vdW-DF2": 1.25, "RPBE+D3(0)": 1.31}, {"member": "P", "note": "In r²SCAN+rVV10 a minimum with an atom of the sheet out of its place lies 2.15 eV deeper.", "r²SCAN+rVV10": 0.38, "HSE06+D3(BJ)": 0.52, "rev-vdW-DF2": 0.58, "RPBE+D3(0)": 0.54}, {"member": "S", "note": "In r²SCAN+rVV10 a minimum with an atom of the sheet out of its place lies 0.69 eV deeper. At the top of the path the guest has pulled one of the sheet's atoms from its place.", "r²SCAN+rVV10": 1.62, "HSE06+D3(BJ)": 1.73, "rev-vdW-DF2": 1.79, "RPBE+D3(0)": 1.69}, {"member": "Cl", "r²SCAN+rVV10": 0.96, "HSE06+D3(BJ)": 0.93, "rev-vdW-DF2": 1.16, "RPBE+D3(0)": 1.05}, {"member": "Se", "r²SCAN+rVV10": 1.26, "HSE06+D3(BJ)": 1.41, "rev-vdW-DF2": 1.44, "RPBE+D3(0)": 1.34}, {"member": "Br", "r²SCAN+rVV10": 0.82, "HSE06+D3(BJ)": 0.85, "rev-vdW-DF2": 0.97, "RPBE+D3(0)": 0.89}], "agreement": {"margin": 0.1, "all methods": {"on_each_member's_sign": {"agree": 11, "disagree": 0}, "on_each_pair's_order": {"agree": 46, "disagree": 4, "too_close_to_tell": 5}}, "HSE06+D3(BJ) against r²SCAN+rVV10": {"on_each_member's_sign": {"agree": 11, "disagree": 0}, "on_each_pair's_order": {"agree": 48, "disagree": 2, "too_close_to_tell": 5}, "mean_difference": 0.0409, "mean_absolute_difference_as_percent_of_the_mean_size": 9.9, "mean_absolute_difference_in_changes_between_members_as_percent_of_their_mean_size": 19.0}, "rev-vdW-DF2 against r²SCAN+rVV10": {"on_each_member's_sign": {"agree": 11, "disagree": 0}, "on_each_pair's_order": {"agree": 49, "disagree": 1, "too_close_to_tell": 5}, "mean_difference": 0.216, "mean_absolute_difference_as_percent_of_the_mean_size": 12.6, "mean_absolute_difference_in_changes_between_members_as_percent_of_their_mean_size": 12.5}, "RPBE+D3(0) against r²SCAN+rVV10": {"on_each_member's_sign": {"agree": 11, "disagree": 0}, "on_each_pair's_order": {"agree": 51, "disagree": 0, "too_close_to_tell": 4}, "mean_difference": 0.00364, "mean_absolute_difference_as_percent_of_the_mean_size": 7.4, "mean_absolute_difference_in_changes_between_members_as_percent_of_their_mean_size": 13.8}}}]}